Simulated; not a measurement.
{"formula": "RbOsO4F", "space_group": "C2/m", "property": "band gap", "method": {"name": "HSE06, without phonons or spin–orbit coupling, but for the values that name the coupling", "program": "dft", "known_error": "In our tests on 13 compounds of Ru, Rh or Os without moments, to which it gave under 2.3 eV, HSE06's gap was always wider than the measured one, by 0.35 eV on average."}, "notes": ["The change that spin–orbit coupling makes to the gap is from HSE06 made self-consistent with it.", "Coordinates of k are in the reciprocal axes of the conventional cell."], "structure": {"cell": {"a": 9.128, "b": 8.813, "c": 7.897, "beta": 95.57}, "sites": [["Rb", "4i", 0.1707, 0, 0.1808], ["Os", "4i", 0.3378, 0, 0.7491], ["O", "4i", 0.237, 0, 0.5548], ["O", "4i", 0.4869, 0, 0.3125], ["O", "8j", 0.1566, 0.3345, 0.136], ["F", "4i", 0.1235, 0, 0.8304]], "relaxed_in": "r²SCAN", "starting_structure": "a calculated one from the Alexandria database"}, "values": {"band_gap_eV": 4.22, "gap_type": "indirect, but nearly direct", "valence_top_at": "zone-boundary point k = (0, 0, 0.5)", "conduction_bottom_at": "zone-boundary point k = (1, 0, −0.5)", "least_direct_gap_eV": 4.23, "least_direct_gap_at": "zone-boundary point k = (0, 0, 0.5)", "band_gap_with_spin_orbit_eV": 4.11, "gap_type_with_spin_orbit": "direct, or nearly so", "least_direct_gap_with_spin_orbit_eV": 4.11}, "ground_state": {"method": "r²SCAN", "program": "dft", "energy_above_hull_meV_per_atom": 0, "band_gap_eV": 3.04, "band_gap_with_spin_orbit_eV": 2.93, "magnetic_order": "none"}, "run_times": {"this_property": ["HSE06 single point with band energies, 2 runs (14 atoms, 18 k-points): 6 s (bands at 1 k-point) and 7 s (bands at 6 k-points) on 16 vCPUs (AMD EPYC).", "HSE06+SOC single point with band energies (14 atoms, 18 k-points, bands at 1 k-point): 38 s on 16 vCPUs (AMD EPYC).", "Together these used 14 vCPU-minutes."]}}